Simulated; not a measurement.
{"formula": "Sc5SbSe4", "space_group": "Immm", "property": "Bader charges", "method": {"name": "r²SCAN, with Bader's analysis of the density", "program": "our DFT code", "known_error": "In our tests on over 100 crystals, our DFT code's and VASP's mean charges of an element differed by 0.01 e in the median, and by about 0.3 e at most, in perchlorates, where our DFT code's match a calculation with all the electrons."}, "notes": ["A Bader charge is not an oxidation state: in a salt it's usually smaller, and in an alloy it also counts how the atoms share the space.", "Our own script averages the atoms' charges, and gives any maximum of the density on a bond between two like atoms of a non-metal or metalloid to those atoms.", "Electrons between the atoms, as in an electride, count as an atom's unless the density has a maximum there.", "The values leave out spin–orbit coupling."], "values": {"mean_charges_e": {"Sc": 1.58, "Sb": -1.69, "Se": -1.56}, "mean_basin_volumes_Å3": {"Sc": 11.7, "Sb": 35.7, "Se": 29.9}}, "structure": {"cell": {"a": 3.924, "b": 5.564, "c": 19.598}, "sites": [["Sc", "2a", 0, 0, 0], ["Sc", "4i", 0, 0, 0.1993], ["Sc", "4i", 0, 0, 0.3931], ["Sb", "2d", 0.5, 0, 0.5], ["Se", "4j", 0.5, 0, 0.101], ["Se", "4j", 0.5, 0, 0.2967]], "relaxed_in": "r²SCAN", "starting_structure": "a calculated one from the Alexandria database"}, "ground_state": {"method": "r²SCAN", "program": "our DFT code", "energy_above_hull_meV_per_atom": 44, "magnetic_order": "none"}, "run_times": {"this_property": ["Our DFT code, r²SCAN single point with Bader charges (10 atoms, 400 k-points): 31 s on 4 vCPUs (AMD EPYC)."]}}